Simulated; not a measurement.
{"formula": "ScAg2Au8", "space_group": "C2/m", "property": "relaxed structure and formation energy", "method": {"name": "r²SCAN", "program": "dft", "known_error": "On alloys and other crystals with few anions or none in our tests, it missed measured formation enthalpies by 0.05 eV per atom and volumes by 1.5% on average. Its competing phases and elements may have used any of our builds. Put on one zero, their energies agreed within 0.13 meV per atom in nine of ten, but about one magnetic run in fifty ended in another state."}, "notes": ["A learned potential took the relaxation's first steps, and DFT finished it. No distortion of lower symmetry was looked for, except any that an order of spins or orbitals brings, so the crystal may be unstable against one.", "The values with spin–orbit coupling rest on a further run, with no atom moved. All the others leave it out.", "The hull is built from a list of measured and predicted phases of these elements, in the same method. Most of those were relaxed by a learned potential and then loosely by DFT, which in a few left the potential's cell as it was.", "In our tests the cohesive energies of 22 transition metals missed by 0.4 eV per atom on average, and a compound carries its elements' errors in proportion.", "The states at the Fermi level are averaged over about 0.1 eV.", "A label such as Au1 counts that element's sites, in the structure's order.", "The formation energy is relative to hcp Sc (ferromagnetic in r²SCAN, unlike the real metal; the moments lower that metal by about 40 meV per Sc atom), fcc Ag and fcc Au.", "Our list of phases has no other structure of this formula, so none was compared."], "structure": {"cell": {"a": 14.979, "b": 4.105, "c": 6.54, "beta": 105.44}, "sites": [["Sc", "2a", 0, 0, 0], ["Ag", "4i", 0.2756, 0, 0.3664], ["Au", "4i", 0.092, 0, 0.4488], ["Au", "4i", 0.1809, 0, 0.9136], ["Au", "4i", 0.3637, 0, 0.8189], ["Au", "4i", 0.4556, 0, 0.2712]], "relaxed_in": "r²SCAN", "before_relaxation": {"source": "a calculated one from the Alexandria database", "space_group": "C2/m", "cell": {"a": 15.109, "b": 4.133, "c": 6.618, "beta": 105.4}, "sites": [["Sc", "2a", 0, 0, 0], ["Ag", "4i", 0.2758, 0, 0.3666], ["Au", "4i", 0.0917, 0, 0.4493], ["Au", "4i", 0.1812, 0, 0.9136], ["Au", "4i", 0.3641, 0, 0.8194], ["Au", "4i", 0.4556, 0, 0.2709]]}}, "values": {"formation_energy_eV_per_atom": -0.286, "energy_above_hull_meV_per_atom": 14, "cohesive_energy_eV_per_atom": 3.66, "band_gap_eV": 0.0, "states_at_fermi_level_per_eV_per_atom": 0.28, "unenhanced_sommerfeld_coefficient_mJ_per_K2_per_mol_of_atoms": 0.66, "density_g_per_cm3": 15.74, "volume_Å3_per_atom": 17.62, "magnetic_order": "none", "formation_energy_with_spin_orbit_eV_per_atom": -0.29, "band_gap_with_spin_orbit_eV": 0.0, "states_at_fermi_level_with_spin_orbit_per_eV_per_atom": 0.29, "dimensions_of_bonding": 3, "is_polar": false, "nearest_neighbours_Å": {"Ag–Au": 2.89, "Au–Au": 2.89, "Sc–Au": 2.89}, "neighbours": {"Sc": "12 Au (2 at 2.89, 4 at 2.90 and 6 at 2.91 Å) [cuboctahedron]", "Ag": "10 Au at 2.89 to 2.95 Å and 2 Ag at 2.93 Å [cuboctahedron]", "Au1": "3 Ag (2 at 2.89 and 1 at 2.94 Å), 8 Au at 2.89 to 3.01 Å and 1 Sc at 2.89 Å [cuboctahedron]", "Au2": "8 Au at 2.89 to 2.98 Å, 1 Sc at 2.91 Å and 3 Ag (1 at 2.92 and 2 at 2.94 Å) [cuboctahedron]", "Au3": "7 Au at 2.89 to 2.96 Å, 3 Ag (1 at 2.90 and 2 at 2.95 Å) and 2 Sc at 2.91 Å [cuboctahedron]", "Au4": "2 Sc at 2.90 Å, 9 Au at 2.91 to 2.96 Å and 1 Ag at 2.92 Å [cuboctahedron]"}, "lowest_mixture_of_other_formulas": [{"formula": "ScAu4", "space_group": "I4/m", "share_of_atoms": 0.455, "formation_energy_eV_per_atom": -0.582, "structure_is_from": "the Materials Project"}, {"formula": "Ag2Au3", "space_group": "P4/m", "share_of_atoms": 0.303, "formation_energy_eV_per_atom": -0.071, "structure_is_from": "OQMD"}, {"formula": "AgAu3", "space_group": "Pm-3m", "share_of_atoms": 0.242, "formation_energy_eV_per_atom": -0.06, "structure_is_from": "the Materials Project"}], "energy_above_that_mixture_meV_per_atom": 14}, "notes_on_the_results": {"notes": ["No lower state came from starting with parallel or opposed spins."]}, "run_times": {"relaxation_and_ground_state": ["The learned potential PET-MAD, first guess at the structure, which DFT may not use (11 atoms): 11 s on 4 vCPUs (Intel Xeon).", "r²SCAN single point, 3 runs (11 atoms): from 14 s (192 k-points, light settings) to 18 s (64 k-points, spin-polarised) on 4 vCPUs (AMD EPYC), summing to 49 s.", "r²SCAN single point, 8 runs: from 10 s (11 atoms, 200 k-points, spin-polarised, light settings) to 40 s (22 atoms, 96 k-points, spin-polarised, light settings) on 16 vCPUs (AMD EPYC), summing to 2.8 min.", "r²SCAN relaxation (11 atoms, 200 k-points, 5 steps): 14 s on 16 vCPUs (AMD EPYC).", "r²SCAN single point with band energies (11 atoms, 225 k-points, bands at 333 k-points): 26 s on 16 vCPUs (AMD EPYC).", "r²SCAN single point with density of states (11 atoms, 135 k-points, 1,080-point k-mesh for the density of states): 14 s on 16 vCPUs (Intel Xeon).", "r²SCAN+SOC single point with density of states (11 atoms, 135 k-points, 1,080-point k-mesh for the density of states): 70 s on 16 vCPUs (AMD EPYC).", "Together these used 82 vCPU-minutes."]}}